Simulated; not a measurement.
{"material": "amorphous In₀.₇Ca₀.₃O₁.₃₅ on 4H-SiC", "family": "amorphous insulators on GaN and silicon carbide", "design": {"channel": "4H-SiC", "host": "In", "guest": "Ca", "share": 0.3, "nitrogen": 0}, "what": "one cell of amorphous In₀.₇Ca₀.₃O₁.₃₅", "formula": "Ca15In34O66", "method": "Quenched from the melt with the learned potential PET-MAD, which also gave the vibrations, and relaxed with its cell in r²SCAN (our DFT code). The gap with vibrations is from one snapshot, so its difference from the gap at rest is noisy. A gap is at Γ. It passes over one filled level for every 20 anions, and up to as many empty ones that are spread over fewer than ten atoms. The optical permittivity is from r²SCAN in VASP.", "check_against_measurements": {"summary": "Barriers for holes were compared with 18 photoemission values from three groups, mostly of simple oxides on GaN. A change of insulator within one group's values was 0.63 eV off, against 1.03 eV for predicting no change, but among the metal oxides alone it was hardly better than predicting no change. Barriers for electrons failed the same check (1.6 eV off, no better than no change), and oxynitrides, the interface's own dipole and the other properties are unchecked.", "properties": {"barrier for holes": {"bar": "missed, with an error in a change of 0.63 eV, where 0.5 was allowed and predicting no change gives 1.03", "least_change_taken_as_resolved": "0.65 eV"}}, "failed": {"barrier for electrons": "an error in a change of 1.63 eV, against a bar of 0.50 and 1.60 for predicting no change"}}, "known_limit": "Against 12 measured cases on GaN and SiC, ten of this method's conduction edges were within about 0.8 eV, as often high as low. MgO's was about 3 eV too low, and that of an oxide of Al and Ti 1.5 eV too high. So a change in the barrier for electrons between insulators was no better than predicting none.", "caveats": ["By our own rule, a cell is partly crystallised if its cations' strongest Bragg peak is over half a perfect crystal's. Glassy ones have 0.15 to 0.4 of it, and some lie between.", "The hybrid's gaps of these glasses can miss those of real films by about 2 eV either way. Silica's is 9.9 eV against a measured 8.9 (Afanas'ev and Stesmans, 2000), and MgO's barriers on GaN are 2.3 eV for holes and 0.1 for electrons, against a measured 1.2 and 2.8 (Supardan and colleagues, 2019)."], "quench_ps": 13.8, "partly_crystallised": false, "density_g_cm3": 5.341, "optical_permittivity_zz": 3.892, "gap_ev": {"r2scan": 1.756, "hse06": 2.697, "dielectric_dependent_pbe0": 3.48, "dielectric_dependent_pbe0_with_vibrations": 3.296}, "cations": {"Ca": {"anions_around": 5.733, "median_bond_angstrom": 2.368}, "In": {"anions_around": 5.147, "median_bond_angstrom": 2.14}}, "largest_force_left_ev_angstrom": 0.027, "structure_from_learned_potential": {"lattice_angstrom": [[11.97, 0.0, 0.0], [0.0, 11.97, 0.0], [0.0, 0.0, 11.97]], "sites_fractional": [["O", 0.1708, 0.9496, 0.1013], ["O", 0.3431, 0.0956, 0.2052], ["O", 0.4858, 0.9802, 0.8927], ["O", 0.9576, 0.7746, 0.8582], ["Ca", 0.5235, 0.1818, 0.2392], ["O", 0.54, 0.6891, 0.2441], ["O", 0.4694, 0.2801, 0.8079], ["In", 0.8984, 0.2141, 0.2299], ["In", 0.2812, 0.9365, 0.2458], ["Ca", 0.1511, 0.571, 0.8654], ["O", 0.0703, 0.9171, 0.3261], ["Ca", 0.6348, 0.2343, 0.9144], ["In", 0.8451, 0.6404, 0.4932], ["In", 0.3768, 0.2923, 0.9553], ["Ca", 0.1275, 0.7482, 0.3975], ["O", 0.8156, 0.6111, 0.9173], ["Ca", 0.3079, 0.2162, 0.4982], ["In", 0.4276, 0.5038, 0.8261], ["In", 0.8857, 0.9184, 0.3925], ["In", 0.6585, 0.9692, 0.8263], ["O", 0.5108, 0.4412, 0.9726], ["O", 0.6505, 0.4099, 0.5082], ["O", 0.9894, 0.4738, 0.8078], ["O", 0.2846, 0.4425, 0.9116], ["In", 0.432, 0.0342, 0.0517], ["In", 0.815, 0.3843, 0.4669], ["O", 0.8658, 0.0277, 0.2532], ["O", 0.2229, 0.7207, 0.9527], ["O", 0.6255, 0.1259, 0.7354], ["O", 0.0709, 0.9993, 0.8309], ["O", 0.5591, 0.3863, 0.2291], ["Ca", 0.5711, 0.2882, 0.6415], ["O", 0.4996, 0.8289, 0.4675], ["In", 0.3454, 0.5467, 0.5805], ["In", 0.5102, 0.3852, 0.3966], ["O", 0.9088, 0.4919, 0.5787], ["In", 0.2102, 0.4463, 0.0835], ["In", 0.312, 0.7151, 0.0955], ["O", 0.2907, 0.6985, 0.5094], ["O", 0.4719, 0.6828, 0.0194], ["O", 0.8858, 0.3731, 0.1611], ["O", 0.3233, 0.6262, 0.7398], ["O", 0.3428, 0.3156, 0.3332], ["O", 0.3687, 0.0889, 0.6322], ["Ca", 0.4707, 0.7784, 0.8404], ["In", 0.5678, 0.8113, 0.1042], ["O", 0.3282, 0.5441, 0.1716], ["O", 0.724, 0.1981, 0.1915], ["O", 0.6652, 0.648, 0.5169], ["O", 0.0483, 0.1593, 0.1556], ["In", 0.02, 0.9857, 0.1726], ["In", 0.7139, 0.3742, 0.1417], ["In", 0.8181, 0.7799, 0.9722], ["In", 0.0804, 0.5087, 0.565], ["O", 0.0667, 0.5273, 0.0499], ["In", 0.6484, 0.8128, 0.5627], ["O", 0.7027, 0.4181, 0.7496], ["O", 0.8219, 0.9878, 0.754], ["O", 0.2771, 0.7581, 0.27], ["O", 0.9383, 0.2987, 0.3782], ["Ca", 0.1287, 0.1525, 0.9757], ["Ca", 0.0992, 0.8554, 0.9526], ["O", 0.8247, 0.5253, 0.357], ["Ca", 0.732, 0.661, 0.2554], ["O", 0.1032, 0.8522, 0.5663], ["O", 0.578, 0.9885, 0.1535], ["O", 0.2423, 0.2745, 0.0653], ["O", 0.8982, 0.748, 0.3685], ["O", 0.2986, 0.962, 0.4261], ["O", 0.9658, 0.2254, 0.8941], ["O", 0.8434, 0.727, 0.6449], ["In", 0.2095, 0.0481, 0.7374], ["O", 0.0883, 0.6374, 0.6828], ["In", 0.4191, 0.7116, 0.3703], ["In", 0.5046, 0.5378, 0.1301], ["In", 0.6306, 0.5351, 0.6445], ["In", 0.7453, 0.0121, 0.122], ["O", 0.1434, 0.3865, 0.2398], ["O", 0.393, 0.8752, 0.113], ["Ca", 0.7671, 0.0791, 0.5994], ["In", 0.2159, 0.7539, 0.6607], ["O", 0.1424, 0.1368, 0.6047], ["Ca", 0.8762, 0.3398, 0.7502], ["O", 0.4947, 0.1964, 0.043], ["Ca", 0.9575, 0.8781, 0.6893], ["O", 0.7503, 0.3638, 0.9684], ["O", 0.7362, 0.0749, 0.9573], ["O", 0.6542, 0.8259, 0.927], ["Ca", 0.9895, 0.4915, 0.2551], ["In", 0.2122, 0.2206, 0.2364], ["O", 0.681, 0.5478, 0.107], ["In", 0.4055, 0.9297, 0.5688], ["O", 0.4696, 0.455, 0.653], ["O", 0.952, 0.0302, 0.512], ["In", 0.9143, 0.625, 0.7696], ["O", 0.227, 0.4193, 0.5398], ["O", 0.9195, 0.9448, 0.028], ["In", 0.0073, 0.1986, 0.5045], ["O", 0.5059, 0.2283, 0.4679], ["In", 0.6727, 0.5149, 0.9163], ["O", 0.5695, 0.6107, 0.798], ["O", 0.5581, 0.8844, 0.6904], ["O", 0.8571, 0.249, 0.5872], ["In", 0.2533, 0.4669, 0.3474], ["In", 0.4486, 0.1082, 0.7823], ["Ca", 0.9373, 0.4094, 0.983], ["O", 0.4115, 0.5339, 0.4112], ["O", 0.7421, 0.9316, 0.4884], ["O", 0.7476, 0.8136, 0.1354], ["In", 0.1345, 0.0, 0.4743], ["O", 0.3032, 0.891, 0.7159], ["O", 0.1054, 0.562, 0.3979], ["O", 0.1469, 0.1622, 0.3906], ["O", 0.291, 0.1289, 0.8743], ["In", 0.9033, 0.0651, 0.8892]]}, "structure_after_r2scan": {"lattice_angstrom": [[12.032, 0.106, 0.241], [0.106, 12.194, 0.088], [0.241, 0.088, 11.79]], "sites_fractional": [["O", 0.1666, 0.9573, 0.0902], ["O", 0.3362, 0.0918, 0.2032], ["O", 0.4865, 0.9875, 0.8908], ["O", 0.9559, 0.772, 0.8636], ["Ca", 0.4945, 0.2006, 0.2408], ["O", 0.5317, 0.6836, 0.242], ["O", 0.4685, 0.2758, 0.8017], ["In", 0.8946, 0.215, 0.2357], ["In", 0.271, 0.9346, 0.2411], ["Ca", 0.1486, 0.5703, 0.8691], ["O", 0.0861, 0.924, 0.3217], ["Ca", 0.6287, 0.2422, 0.9114], ["In", 0.8559, 0.6441, 0.4918], ["In", 0.3642, 0.2829, 0.9431], ["Ca", 0.1242, 0.7472, 0.3999], ["O", 0.8051, 0.6158, 0.906], ["Ca", 0.3042, 0.222, 0.5038], ["In", 0.4298, 0.5157, 0.8303], ["In", 0.8894, 0.9203, 0.3982], ["In", 0.6601, 0.9769, 0.8286], ["O", 0.5174, 0.4424, 0.9662], ["O", 0.6553, 0.4164, 0.5011], ["O", 0.9907, 0.4732, 0.8093], ["O", 0.2884, 0.443, 0.9121], ["In", 0.4411, 0.0342, 0.0566], ["In", 0.8229, 0.3902, 0.4711], ["O", 0.8627, 0.0301, 0.2604], ["O", 0.2132, 0.7149, 0.9635], ["O", 0.6276, 0.1295, 0.7302], ["O", 0.0702, 0.9945, 0.8338], ["O", 0.5576, 0.3857, 0.2272], ["Ca", 0.5771, 0.2967, 0.6415], ["O", 0.4996, 0.8139, 0.4754], ["In", 0.342, 0.5412, 0.583], ["In", 0.5149, 0.3906, 0.3997], ["O", 0.9106, 0.4945, 0.583], ["In", 0.2134, 0.4443, 0.0838], ["In", 0.3141, 0.7154, 0.0955], ["O", 0.2861, 0.6907, 0.5087], ["O", 0.4724, 0.6809, 0.0156], ["O", 0.8825, 0.3734, 0.1667], ["O", 0.3143, 0.6215, 0.742], ["O", 0.3438, 0.3085, 0.3251], ["O", 0.3666, 0.0822, 0.6262], ["Ca", 0.4805, 0.7876, 0.8407], ["In", 0.5695, 0.8087, 0.1061], ["O", 0.3269, 0.5403, 0.1708], ["O", 0.725, 0.1986, 0.1883], ["O", 0.6761, 0.6529, 0.5097], ["O", 0.0459, 0.1606, 0.1608], ["In", 0.017, 0.9906, 0.1737], ["In", 0.7145, 0.3705, 0.1351], ["In", 0.8114, 0.7737, 0.9731], ["In", 0.0821, 0.508, 0.5688], ["O", 0.0652, 0.5172, 0.0517], ["In", 0.6512, 0.8118, 0.564], ["O", 0.6992, 0.422, 0.7441], ["O", 0.8245, 0.99, 0.7548], ["O", 0.2746, 0.7574, 0.2684], ["O", 0.9386, 0.2941, 0.3818], ["Ca", 0.1301, 0.1398, 0.9781], ["Ca", 0.0936, 0.8515, 0.9562], ["O", 0.8356, 0.5317, 0.3592], ["Ca", 0.7183, 0.644, 0.258], ["O", 0.1085, 0.8559, 0.5715], ["O", 0.5837, 0.9814, 0.1513], ["O", 0.2316, 0.2723, 0.06], ["O", 0.9265, 0.7569, 0.3797], ["O", 0.3022, 0.9521, 0.4235], ["O", 0.9709, 0.2206, 0.8945], ["O", 0.8466, 0.7297, 0.6442], ["In", 0.2109, 0.0404, 0.7374], ["O", 0.0878, 0.6391, 0.6818], ["In", 0.412, 0.7117, 0.3722], ["In", 0.503, 0.5356, 0.1258], ["In", 0.6304, 0.5406, 0.6377], ["In", 0.7454, 0.0278, 0.1227], ["O", 0.1456, 0.3851, 0.2436], ["O", 0.3947, 0.8748, 0.1098], ["Ca", 0.77, 0.0809, 0.5987], ["In", 0.2175, 0.753, 0.6624], ["O", 0.14, 0.1325, 0.6095], ["Ca", 0.8722, 0.3444, 0.758], ["O", 0.4857, 0.1998, 0.0416], ["Ca", 0.9574, 0.8761, 0.6915], ["O", 0.7589, 0.3612, 0.9583], ["O", 0.7321, 0.0852, 0.9528], ["O", 0.653, 0.8329, 0.9292], ["Ca", 0.9934, 0.492, 0.2497], ["In", 0.207, 0.2196, 0.236], ["O", 0.6792, 0.5402, 0.1046], ["In", 0.4071, 0.9269, 0.5651], ["O", 0.4727, 0.4617, 0.6549], ["O", 0.9538, 0.0306, 0.5133], ["In", 0.9174, 0.6253, 0.7677], ["O", 0.2283, 0.4162, 0.5433], ["O", 0.909, 0.9567, 0.0357], ["In", 0.0069, 0.1963, 0.5112], ["O", 0.499, 0.2415, 0.4779], ["In", 0.6747, 0.5126, 0.9091], ["O", 0.5696, 0.6191, 0.7903], ["O", 0.5626, 0.8922, 0.6906], ["O", 0.8565, 0.2521, 0.5952], ["In", 0.2569, 0.4628, 0.3455], ["In", 0.4509, 0.108, 0.7711], ["Ca", 0.9497, 0.3916, 0.9856], ["O", 0.4102, 0.5306, 0.4097], ["O", 0.7413, 0.934, 0.4903], ["O", 0.7453, 0.7884, 0.1384], ["In", 0.1396, 0.0008, 0.4755], ["O", 0.3053, 0.8846, 0.7175], ["O", 0.1081, 0.5598, 0.3982], ["O", 0.1493, 0.1628, 0.3954], ["O", 0.2886, 0.1313, 0.8641], ["In", 0.9032, 0.0676, 0.8872]]}, "run_times": ["r²SCAN and HSE06 on the channel's crystal in our DFT code (8 atoms): 8 s on 16 vCPUs (Intel Xeon).", "melt, quench and vibrations of the glass with PET-MAD, 6 runs (115 atoms): 1,705 to 2,673 s each on 4 vCPUs (AMD EPYC).", "r²SCAN relaxation of the glass in our DFT code, 6 runs (115 atoms): 156 to 568 s each on 16 vCPUs (Intel Xeon).", "levels of the glass in our DFT code, once with HSE06 and twice with dielectric-dependent PBE0, 6 runs (115 atoms): 497 to 1,709 s each on 16 vCPUs (Intel Xeon).", "melt and quench of the insulator on the channel with PET-MAD, 10 runs (288 atoms): 1,103 to 1,946 s each on 16 vCPUs (AMD EPYC).", "r²SCAN relaxation of the stack in our DFT code, 10 runs (384 atoms): 198 to 537 s each on 16 vCPUs (AMD EPYC, Intel Xeon)."]}